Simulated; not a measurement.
{"formula": "BaCa3Br8", "space_group": "R-3m", "property": "Bader charges", "method": {"name": "r²SCAN+rVV10, with Bader's analysis of the density", "program": "our DFT code", "known_error": "In our tests on over 100 crystals, our DFT code's and VASP's mean charges of an element differed by 0.01 e in the median, and by about 0.3 e at most, in perchlorates, where our DFT code's match a calculation with all the electrons."}, "notes": ["A Bader charge is not an oxidation state: in a salt it's usually smaller, and in an alloy it also counts how the atoms share the space.", "Our own script averages the atoms' charges, and gives any maximum of the density on a bond between two like atoms of a non-metal or metalloid to those atoms.", "The remaining notes are on the crystal's structure and ground state.", "The gap of a halide in r²SCAN+rVV10 is typically 25 to 35% too narrow, by our tests."], "structure": {"cell": {"a": 8.888, "c": 18.069}, "sites": [["Ba", "3a", 0, 0, 0], ["Ca", "9e", 0.5, 0, 0], ["Br", "6c", 0, 0, 0.248], ["Br", "18h", 0.1526, 0.8474, 0.5829]], "relaxed_in": "r²SCAN+rVV10", "starting_structure": "a calculated one from the Alexandria database"}, "values": {"mean_charges_e": {"Ba": 1.55, "Ca": 1.58, "Br": -0.78}, "mean_basin_volumes_Å3": {"Ba": 27.6, "Ca": 14.1, "Br": 41.7}}, "ground_state": {"method": "r²SCAN+rVV10", "program": "our DFT code", "energy_above_hull_meV_per_atom": 55, "magnetic_order": "none"}, "notes_on_the_results": {"notes": ["The basins leave out 2% of the cell, where the density is under 0.001 electrons per bohr³."]}, "run_times": {"this_property": ["Our DFT code, r²SCAN+rVV10 single point with Bader charges (12 atoms, 98 k-points): 46 s on 4 vCPUs (Intel Xeon)."]}}